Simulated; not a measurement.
{"formula": "Ba3In2Si4", "space_group": "C2/m", "property": "optical response and colour of a metal", "method": {"name": "r²SCAN", "program": "dft", "known_error": "In our tests on 21 metals, its reflectance near 633 nm missed the measured one by 4 percentage points in the median, but by 19 to 28 in copper, TiN and AuAl₂, and in an earlier test by 38 in VN."}, "notes": ["The spectrum is that of independent particles, without local fields or spin–orbit coupling. The free electrons' damping isn't calculated, but taken as 0.1 eV. The transitions between bands are smeared by 0.1 eV, and their lifetimes, which would smooth peaks and dips, are left out.", "A reflectance is a flat surface's at normal incidence, and the colour is that of its mirror reflection in daylight. They and ε are means over polarisations. The film is free-standing and has that mean ε, and the sunlight is AM1.5G. The sphere is far smaller than the wavelength, and a value for a range is a mean over photon energy.", "The lowest plasmon is taken as the first energy at which ε₁ rises through zero with an ε₂ under 2, or under 5 if that zero is sharp. The strongest peak of energy loss can lie far higher. Over 8 eV ε₁ often grazes zero, so the plasmon can be many eV wide, and another zero could have counted. Its energy hasn't been tested against measurement."], "values": {"unscreened_plasma_energy_of_free_electrons_eV": 1.71, "least_unscreened_plasma_energy_over_polarisations_eV": 1.15, "polarisation_of_plasmon_and_onset": "in the direction in which the crystal conducts best", "lowest_plasmon_eV": 11.31, "interband_onset_eV": null, "reflectance_percent": {"450 nm": 50, "550 nm": 45, "633 nm": 46, "650 nm": 46}, "permittivity_at_633_nm": {"ε1": 11, "ε2": 17}, "interband_ε2": {"0.5 eV": 14, "0.75 eV": 11, "1 eV": 16, "1.25 eV": 13, "1.5 eV": 17, "2 eV": 17, "3 eV": 19, "5 eV": 6.5}, "colour_CIELAB": {"L*": 74, "a*": 2, "b*": -4, "C*": 4}, "sunlight_absorbed_by_an_opaque_piece_percent": 54, "daylight_through_a_10_nm_film_percent": 25, "width_of_hyperbolic_range_eV": 0.0, "absorption_of_a_small_sphere_in_water_um2_per_um3": {"400 to 700 nm": 10, "700 to 1350 nm": 3.8}, "mean_interband_ε2_from_800_to_2500_nm": 14}, "structure": {"cell": {"a": 13.265, "b": 4.385, "c": 9.276, "beta": 110.1}, "sites": [["Ba", "2a", 0, 0, 0], ["Ba", "4i", 0.3999, 0, 0.3204], ["In", "4i", 0.2996, 0, 0.6689], ["Si", "4i", 0.1117, 0, 0.3977], ["Si", "4i", 0.2792, 0, 0.9569]], "relaxed_in": "r²SCAN", "starting_structure": "a guess, made by putting other elements into a structure that a learned potential had relaxed, and scaling its cell"}, "ground_state": {"method": "r²SCAN", "program": "dft", "energy_above_hull_meV_per_atom": 102, "magnetic_order": "none"}, "notes_on_the_results": {"notes": ["The free electrons' plasma energy is 1.71 eV (2.2 along b, 1.6 at 30° from c and 1.2 at 50° from a). The plasmon is given for light polarised in the direction in which the crystal conducts best. That polarisation's ε₁ first rises through zero at 0.70 eV, but with an ε₂ of 13 that is too damped to count as a plasmon. The lowest zero that is sharp, or has little loss, is the plasmon at 11.31 eV.", "Up to 8 eV, the mean ε₂ of the transitions between bands has a local peak of 20 at 2.7 eV. For light polarised in the direction in which the crystal conducts best, the ε₂ of the transitions between bands is already over 1 at 0.3 eV, the lowest energy that is looked at, so no onset is given. A clear window, in which it stays under 1 just above the plasmon, is looked for only where the plasmon lies under 5 eV.", "At 633 nm, depending on the polarisation, the reflectance runs from 41 to 49%, a contrast of 9 points by the unrounded values.", "The absorption of a small sphere of it in water has no strong, clear peak between 0.5 and 5 eV, but rises to 82 μm² per μm³ by 5 eV. The sphere's plasmon needs ε₁ near −3.5 and a small ε₂.", "From 2.78 eV to 3.67 eV, ε₁ is negative for one polarisation and positive for another, and that is the widest of several such stretches. But to count as hyperbolic it has to be larger in size than ε₂ in both, and no such range is 0.05 eV wide. Within that stretch it comes nearest at 3.16 eV, where ε is −4.7 + 20i along b and 3.8 + 16i at 10° from a."]}, "run_times": {"this_property": ["r²SCAN single point with independent-particle optics (9 atoms, 240 k-points, 120-point k-mesh for the optics, 122 bands, k·p interpolation between the k-points): 97 s on 4 vCPUs (AMD EPYC)."]}}